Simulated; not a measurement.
{"formula": "NaAg2SbS4", "space_group": "I-42m", "property": "Mössbauer parameters", "of": {"nucleus": "121Sb"}, "method": {"name": "r²SCAN+rVV10", "program": "dft", "known_error": "In our tests its isomer shifts missed 16 measured ones by 0.5 mm/s on average, and its quadrupole couplings missed 83 measured ones of various elements, three of them Sb's, by 10% in the median."}, "notes": ["The parameters are for atoms at rest. Velocities are for the γ ray of 37.13 keV. The coupling is eQVzz, for the ground level's tabulated quadrupole moment Q of −543 mb (Stone, IAEA, INDC(NDS)-0833, 2021).", "The isomer shift is against InSb, from the density at the nucleus by a straight line that is fitted to the measured shifts of 16 sites. In our tests that line put InSb itself at +0.47 mm/s, and not at zero. How well it ranks similar crystals hasn't been tested.", "Spin–orbit coupling is left out, which can move the gradients at and beside Sb. In our tests it moved some heavy elements' by next to nothing, and Bi's in Bi₂Se₃ by over half.", "The remaining notes are on the crystal's structure and ground state.", "r²SCAN+rVV10 puts Cu's and Ag's filled d levels too high, so such a compound's gap is typically 0.6 to 1.1 eV too narrow, and can close."], "values": {"sites": {"Sb": {"isomer_shift_mm_per_s": 1.95, "quadrupole_coupling_mm_per_s": -0.87, "Vzz_1e21_V_per_m2": 1.98, "asymmetry": 0, "Vzz_axis": "along c"}}}, "structure": {"cell": {"a": 6.232, "c": 10.216}, "sites": [["Na", "2a", 0, 0, 0], ["Ag", "4d", 0, 0.5, 0.25], ["Sb", "2b", 0, 0, 0.5], ["S", "8i", 0.2209, 0.2209, 0.3701]], "relaxed_in": "r²SCAN+rVV10", "starting_structure": "a calculated one from the Alexandria database"}, "ground_state": {"method": "r²SCAN+rVV10", "program": "dft", "energy_above_hull_meV_per_atom": 46, "magnetic_order": "none"}, "notes_on_the_results": {"notes": ["By Löwdin's projections, Sb's valence shell holds 1.37 s and 2.46 p electrons, of which the p orbital along the axis of Vzz holds 0.81 electrons, and the two across it 0.82 each on average. These counts move charge from anions to cations, so they compare only between sites with like neighbours, and to about 0.03 electron. In our tests an imbalance of under 0.2 electron followed the gradient poorly. In a few test crystals an s electron was worth about −19 mm/s of shift, and a p electron +1."]}, "run_times": {"this_property": ["r²SCAN+rVV10 single point with electric field gradients (8 atoms, 200 k-points): 26 s on 4 vCPUs (Intel Xeon).", "r²SCAN+rVV10 single point (8 atoms, 200 k-points): 36 s on 4 vCPUs (Intel Xeon).", "Together these used 4.1 vCPU-minutes."]}}